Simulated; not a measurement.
{"formula": "K2TcO4", "space_group": "C2/m", "property": "band gap", "method": {"name": "HSE06, without phonons or spin–orbit coupling", "program": "dft", "known_error": "In our one test on a magnet of a 4d or 5d metal HSE06's gap was about 2 eV wider than the measured one, and in 44 magnetic insulators of 3d metals it missed by 0.7 eV on average."}, "notes": ["Whether the gap is direct is judged in the zone of the magnetic cell, which is twice as large as the crystal's primitive cell and folds its bands.", "An atomic sphere holds only a third to three quarters of a 4d or 5d ion's spin.", "The remaining notes are on the crystal's structure and ground state.", "r²SCAN can choose the wrong magnetic order, or give one to a crystal that really has none."], "caution": "Some of these results are doubtful; see the notes after them.", "values": {"band_gap_eV": 1.96, "gap_type": "indirect, but nearly direct", "least_direct_gap_eV": 1.98, "sizes_of_the_largest_moments_within_atomic_spheres_μB": {"Tc": 0.42}}, "structure": {"cell": {"a": 12.445, "b": 6.06, "c": 7.441, "beta": 116.22}, "sites": [["K", "4i", 0.0129, 0, 0.2357], ["K", "4i", 0.3445, 0, 0.2478], ["Tc", "4i", 0.3225, 0, 0.7713], ["O", "4i", 0.1647, 0, 0.6319], ["O", "4i", 0.4149, 0, 0.6468], ["O", "8j", 0.1444, 0.2538, 0.0869]], "relaxed_in": "r²SCAN", "starting_structure": "a guess, made by putting other elements into another crystal's structure, and relaxing or resizing it with learned potentials"}, "ground_state": {"method": "r²SCAN", "program": "dft", "energy_above_hull_meV_per_atom": 0, "band_gap_eV": 0.54, "magnetic_order": "antiferromagnetic"}, "notes_on_the_results": {"notes": ["HSE06 can hold up moments and open a false gap in a compound of a 4d or 5d metal that is really a metal, as many ruthenates and molybdates are."]}, "run_times": {"this_property": ["HSE06 single point with band energies (28 atoms, 18 k-points, bands at 6 k-points, spin-polarised): 36 s on 32 vCPUs (Intel Xeon)."]}}